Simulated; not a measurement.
{"formula": "Fe2B", "space_group": "I4/mcm", "property": "barrier to an atom's migration", "of": {"atom": "Fe", "mechanism": "interstitial", "path": "the easiest"}, "method": {"name": "a search for hops in the learned potential PET-OMat, which gave no path to be calculated in r²SCAN", "program": "UPET 0.3.1 and ASE 3.30", "known_error": "For self-interstitials in our tests, plain r²SCAN was within 0.06 eV of the measured barrier in four pure metals, and 0.8 eV above it in platinum."}, "notes": ["The search ran in the learned potential PET-OMat, in a supercell of 48 atoms that repeats every 8.4 Å, with the crystal's lattice held. The interstitial and its saddles were then relaxed again in a cell of 288 atoms (14.4 Å), whose energies are given.", "Within one search, any second potential only recalculates the energies, with no atom moved, and its figures aren't given here.", "The remaining notes are on the crystal's structure and ground state.", "r²SCAN can give a metal moments that are too large, or that the real one lacks, and can choose the wrong order."], "caution": "The crystal's structure or ground state is in some doubt; see the notes after the results.", "structure": {"cell": {"a": 5.095, "c": 4.231}, "sites": [["Fe", "8h", 0.1676, 0.6676, 0], ["B", "4a", 0, 0, 0.25]], "relaxed_in": "r²SCAN", "starting_structure": "a measured one from the Crystallography Open Database"}, "values": {"barrier_eV": null}, "ground_state": {"method": "r²SCAN", "program": "dft", "energy_above_hull_meV_per_atom": 0, "magnetic_order": "ferromagnetic"}, "notes_on_the_results": {"notes": ["No barrier is given, since in the learned potential PET-OMat the extra Fe takes a site of B and pushes that atom out, which would then move on in its place.", "The interstitial can rest in several forms. The lowest turned up only along one of the paths, and is at (0.50, 0.50, 0.25), with 3 B at 2.12 to 2.18 Å and 8 Fe at 2.25 to 2.35 Å (1 atom of B has moved 2.2 Å). Form A, which is 0.52 eV higher, is a pair of Fe atoms 1.97 Å apart that share one Fe site.", "Energies are counted from the interstitial's lowest form. The lowest hops are one in which 3 atoms move together, by 2.67, 0.99 and 0.98 Å, with its saddle at 1.03 eV (1.86 in the smaller cell); one in which 4 atoms move together, by 2.86, 1.88, 0.99 and 0.98 Å, at 1.07 eV; one in which 4 atoms move together, by 1.88, 1.87, 0.99 and 0.98 Å, at 1.08 eV; one in which 3 atoms move together, by 1.41, 0.98 and 0.98 Å, at 1.08 eV; one in which 3 atoms move together, by 2.40, 0.99 and 0.98 Å, at 1.70 eV. Of 14 candidate hops, 6 were followed to a saddle.", "As the potential relaxes them, without DFT, the hops that it followed to a saddle cross the crystal in the (110) plane at 1.03 eV, which fails a check and may be far off. That figure doesn't count as a value. Every barrier, place, length and energy here, but the perfect crystal's, comes from structures that the learned potential relaxed and DFT didn't.", "In hindsight, the atoms don't move in step in the hops whose moves are 2.67, 0.99 and 0.98 Å; and 2.86, 1.88, 0.99 and 0.98 Å; and 1.88, 1.87, 0.99 and 0.98 Å; and 2.40, 0.99 and 0.98 Å, though they're said to move together. At the top of each path, at least one of them has under a third of the fastest one's pace, for the length of its move.", "The remaining notes are on the crystal's structure and ground state.", "Learned potentials relaxed some other structures of this formula and put them higher, and DFT didn't calculate them, so one may still be lower."]}, "run_times": {"this_property": ["The learned potential PET-OMat, relaxations and nudged elastic bands for an interstitial's hops (49 atoms, at least 6 paths, minima and saddles relaxed again with 289 atoms): 23 min on 16 vCPUs (AMD EPYC)."]}}